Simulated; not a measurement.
{"formula": "RbPuSn2Br8", "space_group": "P-1", "property": "refractive index and optical absorption", "method": {"name": "r²SCAN+rVV10 by independent particles, moved to HSE06's gap, without excitons, local fields, phonons or spin–orbit coupling", "program": "dft", "known_error": "We have no test on magnets, and in our tests on 54 other crystals with direct gaps over 1.2 eV, it missed the refractive index measured below the gap by 3% on average."}, "notes": ["Spin–orbit coupling, which is left out, splits a partly filled f shell, and may change the gap and this spectrum markedly.", "The onsets share the error of HSE06's gap. We have no test on such magnets, and in our tests on four magnetic dioxides of actinides HSE06 missed the measured gap by 0.3 eV on average.", "The remaining notes are on the crystal's structure and ground state.", "A partly filled 5f shell has several states in r²SCAN, and a calculation can end in one that is up to 0.1 eV per atom above the lowest, with another gap and another ranking of the magnetic orders. An order of the 5f electrons can distort a crystal far more here than it really does: in our tests it strained a cubic one by 3.5%.", "r²SCAN puts the filled 5f levels of plutonium too high and the empty ones too low, so the real gap may be much wider than r²SCAN's, as it was by 1.5 to 2 eV in our tests of three dioxides.", "With spin–orbit coupling a gap in r²SCAN+rVV10 is usually too narrow, so it needn't be nearer the real one than the gap without.", "r²SCAN+rVV10 can choose the wrong magnetic order, or give one to a crystal that really has none."], "caution": "Some of these results are doubtful; see the notes after them.", "structure": {"cell": {"a": 9.478, "b": 10.783, "c": 9.82, "alpha": 67.34, "beta": 93.92, "gamma": 69.8}, "sites": [["Rb", "2i", 0.1182, 0.4879, 0.7558], ["Pu", "1b", 0, 0, 0.5], ["Pu", "1d", 0.5, 0, 0], ["Sn", "2i", 0.1701, 0.7651, 0.1286], ["Sn", "2i", 0.4271, 0.2614, 0.3779], ["Br", "2i", 0.1261, 0.9669, 0.2539], ["Br", "2i", 0.1578, 0.1925, 0.4633], ["Br", "2i", 0.1805, 0.1345, 0.8705], ["Br", "2i", 0.2253, 0.5586, 0.4143], ["Br", "2i", 0.248, 0.4645, 0.0984], ["Br", "2i", 0.2686, 0.753, 0.7174], ["Br", "2i", 0.4629, 0.0521, 0.2671], ["Br", "2i", 0.4898, 0.7182, 0.1726]], "relaxed_in": "r²SCAN+rVV10", "starting_structure": "a calculated one from the Alexandria database"}, "values": {"refractive_index_at_long_wavelengths": 1.91, "electronic_permittivity": 3.67, "refractive_index_at_589_nm": 1.96, "refractive_index_at_589_nm_by_polarisation": {"nearly perpendicular to the ab plane": 1.92, "at 5° from b": 1.96, "at 27° from a": 2.0}, "birefringence_at_long_wavelengths": 0.069, "birefringence_at_589_nm": 0.081, "abbe_number": 26, "onset_of_direct_absorption_at_1_per_μm_eV": 3.51, "onset_above_band_gap_eV": 0.56, "onset_of_direct_absorption_at_10_per_μm_eV": 5.16, "direct_absorption_at_589_nm_per_μm": 0, "efficiency_of_an_ideal_solar_cell_0.5_μm_thick_by_direct_absorption_percent": 0.8}, "ground_state": {"method": "r²SCAN+rVV10", "program": "dft", "energy_above_hull_meV_per_atom": 68, "magnetic_order": "ferromagnetic", "kind_of_order_is_decided_in_this_method": false}, "notes_on_the_results": {"notes": ["Every transition is moved up by 2.06 eV, which makes the least direct gap 3.01 eV, as in HSE06. The band gap in HSE06 is 2.95 eV, and without phonons nothing is absorbed between the two.", "The transition across r²SCAN+rVV10's least direct gap, at Γ, is forbidden or nearly so: its Kane energy 2|p|²/m is under 0.01 eV. The first transition at that point whose mean Kane energy is 1 eV or more lies 2.85 eV higher.", "Direct absorption that is under 1 per μm, but can still matter in a thick piece, begins at the least direct gap of 3.01 eV.", "Some polarisation reaches 1 per μm at 3.32 eV, but from 3.90 to 4.25 eV none does, and only at 4.50 eV do they all. The first polarisation lies at 14° from a and the last at 45° from b, 66° apart. In between, the strongest absorption falls back to 0.05 per μm, at 4.02 eV.", "Up to 10 eV, the mean ε₂, smoothed by 0.1 eV, has a peak of 5.6 at 6.7 eV.", "Sunlight (AM1.5G) offers 2.1 mA/cm² above the band gap of 2.95 eV, of which a film 500 nm thick on a mirror, with no reflection at its front, absorbs 0.4 by direct transitions. With only the radiative loss of a perfect absorber with that gap, a film's efficiency would be 0.8%. That is as uncertain as the absorption near the edge.", "The shift exceeds the gap that it corrects, so the strength of the absorption near the edge is uncertain. Where that absorption is strong, the index is uncertain too, even at long wavelengths. In a magnet one shift for all transitions is crude, and those within an ion's own shell, which colour many such crystals, are missing. With Pu, spin–orbit coupling could lower the edge by anything from almost nothing to about 1.2 eV, and no value from this spectrum is corrected for that. If p, d or f levels of Pu form a band edge, spin–orbit coupling mixes them, which can brighten a weak or forbidden transition, though not one that parity forbids, and can shrink the spread between polarisations. r²SCAN+rVV10 misplaces the f levels of Pu, so the transitions from or to them are unreliable.", "A weaker band lies below the main absorption, and the onset at 1 per μm may be either's.", "The remaining notes are on the crystal's structure and ground state.", "The crystal's relaxation began in space group P-1 with 12 atoms in the primitive cell, and didn't keep that symmetry.", "The ground state's moments on plutonium are the spins alone, without the orbital moments that spin–orbit coupling brings. The real moments on plutonium, and their order, may be quite different, or they may vanish.", "The magnetic order is undecided, since the lowest states are too close to rank with confidence."]}, "run_times": {"this_property": ["HSE06 single point with band energies, 2 runs (24 atoms, 8 k-points, bands at 5 k-points, spin-polarised): 14 to 16 min each on 32 vCPUs (Intel Xeon).", "PBEsol+U single point, 2 runs (24 atoms, 8 k-points, spin-polarised): 79 s to 6.7 min each on 4 vCPUs (Intel Xeon).", "PBEsol+U search for the lowest filling of the orbitals (24 atoms, 8 k-points, spin-polarised, light settings): 13 min on 4 vCPUs (Intel Xeon).", "r²SCAN+rVV10 single point with independent-particle optics, with its SCF unconverged, 2 runs (24 atoms, 4×4×4 k-mesh, spin-polarised): 16 min (168 empty bands) and 21 min (1 k-point for the optics, 64 empty bands) on 16 vCPUs (Intel Xeon).", "r²SCAN+rVV10 single point with independent-particle optics, 2 runs (24 atoms, 4×4×4 k-mesh, spin-polarised): 15 min (1 k-point for the optics, 64 empty bands) and 43 min (168 empty bands, k·p interpolation between the k-points) on 32 vCPUs (Intel Xeon).", "Together these used 59 vCPU-hours."]}}